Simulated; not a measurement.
{"formula": "BaSI", "space_group": "C2/m", "property": "refractive index and optical absorption", "method": {"name": "r²SCAN+rVV10 by independent particles, moved to HSE06's gap, without excitons, local fields, phonons or spin–orbit coupling", "program": "dft", "known_error": "In our tests on 54 crystals with direct gaps over 1.2 eV, it missed the refractive index measured below the gap by 3% on average, while Abbe numbers were about a quarter too high, and absorption near the edge was often only half the measured."}, "notes": ["Local fields, which are strong in a molecule or a molecular ion, would lower the index most along its bonds, and can halve the birefringence. If p, d or f levels of I form a band edge, spin–orbit coupling mixes them, which can brighten a weak or forbidden transition, though not one that parity forbids, and can shrink the spread between polarisations.", "The onsets share the error of HSE06's gap. In our tests on 150 semiconductors to which it gave 1 to 4 eV, HSE06 missed the measured gap by 0.3 eV on average, and was up to about 1 eV too narrow in ionic ones.", "Coordinates of k are in the reciprocal axes of the conventional cell.", "The remaining notes are on the crystal's structure and ground state.", "The gap in r²SCAN+rVV10 is typically 20 to 30% too narrow, by our tests."], "caution": "The crystal's structure or ground state is in some doubt; see the notes after the results.", "structure": {"cell": {"a": 7.67, "b": 6.333, "c": 8.838, "beta": 92.47}, "sites": [["Ba", "4i", 0.2032, 0, 0.7785], ["S", "4g", 0, 0.3338, 0], ["I", "4i", 0.2392, 0, 0.3674]], "relaxed_in": "r²SCAN+rVV10", "starting_structure": "a calculated one from the Alexandria database"}, "values": {"refractive_index_at_long_wavelengths": 2.05, "electronic_permittivity": 4.19, "refractive_index_at_589_nm": 2.11, "refractive_index_at_589_nm_by_polarisation": {"at 31° from a": 2.01, "at 33° from c": 2.1, "along b": 2.22}, "birefringence_at_long_wavelengths": 0.187, "birefringence_at_589_nm": 0.204, "abbe_number": null, "onset_of_direct_absorption_at_1_per_μm_eV": 3.26, "onset_above_band_gap_eV": 1.0, "onset_of_direct_absorption_at_10_per_μm_eV": 5.17, "direct_absorption_at_589_nm_per_μm": 0, "efficiency_of_an_ideal_solar_cell_0.5_μm_thick_by_direct_absorption_percent": 2.6}, "ground_state": {"method": "r²SCAN+rVV10", "program": "dft", "energy_above_hull_meV_per_atom": 47, "magnetic_order": "none"}, "notes_on_the_results": {"notes": ["Every transition is moved up by 0.83 eV, which makes the least direct gap 2.66 eV, as in HSE06. The band gap in HSE06 is 2.26 eV, and without phonons nothing is absorbed between the two.", "The transition across r²SCAN+rVV10's least direct gap, at a point near k = (0, 0.57, 0), is weak: its Kane energy 2|p|²/m is 0.02 eV, as a mean over polarisations. No transition at that point up to 3.0 eV higher has a mean Kane energy of 1 eV.", "Direct absorption that is under 1 per μm, but can still matter in a thick piece, begins at the least direct gap of 2.66 eV.", "Some polarisation reaches 1 per μm at 3.07 eV, and at 4.02 eV all of them do, a spread of 0.95 eV. The first polarisation lies at 35° from c and the last at 4° from a, 61° apart. In between, the strongest absorption falls back to 0.85 per μm, at 3.66 eV.", "Up to 10 eV, the mean ε₂, smoothed by 0.1 eV, has a peak of 9.6 at 6.9 eV.", "The mean index rises by 0.0537 from 656 to 486 nm, for an Abbe number of 20.7, which doesn't count, since the crystal absorbs at or near those wavelengths.", "Sunlight (AM1.5G) offers 9.5 mA/cm² above the band gap of 2.26 eV, of which a film 500 nm thick on a mirror, with no reflection at its front, absorbs 1.5 by direct transitions. With only the radiative loss of a perfect absorber with that gap, a film's efficiency would be 2.6%. With so indirect a gap a real film also absorbs with a phonon's help, as silicon does, and could be far more efficient.", "The remaining notes are on the crystal's structure and ground state.", "The crystal's relaxation moved far from the starting structure.", "The crystal's strongest bonds, judged by their lengths, formed layers before its relaxation, and now form a three-dimensional network."]}, "run_times": {"this_property": ["HSE06 single point with band energies (6 atoms, 75 k-points, bands at 6 k-points): 10 s on 16 vCPUs (AMD EPYC 9R45).", "r²SCAN+rVV10 single point with independent-particle optics (6 atoms, 96 k-points, 48-point k-mesh for the optics, 80 bands, k·p interpolation between the k-points): 35 s on 4 vCPUs (Intel Xeon).", "r²SCAN+rVV10 single point with independent-particle optics (6 atoms, 96 k-points, 1 k-point for the optics, 23 empty bands): 21 s on 4 vCPUs (Intel Xeon).", "Together these used 6.4 vCPU-minutes."]}}